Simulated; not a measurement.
{"formula": "Yb(O2)F2", "space_group": "C2/m", "property": "magnetic ordering temperature, exchange couplings and magnons", "method": {"name": "r²SCAN+rVV10 fit to collinear orders' energies, with a classical Monte Carlo", "program": "The DFT code and UppASD 6.0.2", "known_error": "Our tests had too few crystals with such spins to give its error."}, "notes": ["These values belong to the calculated collinear order, which may well not be the real one, and another order would have others.", "The couplings are from the energies of collinear orders, with the relaxed crystal held. 26 runs were made, in cells of up to 20 atoms. The k-meshes have 80 to 200 points.", "The Curie–Weiss temperature is much rougher than an ordering temperature, and can have the wrong sign where couplings compete.", "With the same couplings, quantum spins S would have mean-field and Curie–Weiss temperatures (S + 1)/S times as large as these classical ones.", "The remaining notes are on the crystal's structure and ground state.", "r²SCAN binds trivalent Yb too weakly, by about 0.6 eV for each Yb atom beyond its usual error, and divalent YbCl₂ by 0.4, in our tests against measurement. It also puts Yb's filled 4f levels too high, which narrows the gap of a compound of divalent Yb or closes it.", "Beside the open 4f shell of trivalent Ce, Eu or Yb, the gap in r²SCAN+rVV10 usually opens at the 4f levels, and was 4 to 8 times too narrow in our tests on five oxides.", "r²SCAN+rVV10 can choose the wrong magnetic order, or give one to a crystal that really has none."], "caution": "Some of these results are doubtful; see the notes after them.", "structure": {"cell": {"a": 6.53, "b": 3.879, "c": 7.106, "beta": 136.81}, "sites": [["Yb", "2a", 0, 0, 0], ["O", "4i", 0.3828, 0, 0.476], ["F", "4i", 0.2393, 0, 0.8804]], "relaxed_in": "r²SCAN+rVV10", "starting_structure": "a calculated one from the Alexandria database"}, "values": {"neel_temperature_K": null}, "ground_state": {"method": "r²SCAN+rVV10", "program": "dft", "energy_above_hull_meV_per_atom": 175, "magnetic_order": "antiferromagnetic", "kind_of_order_is_decided_in_this_method": false}, "notes_on_the_results": {"notes": ["The fit is too poor for any of the figures below to be given as a value. Such a misfit comes from couplings of more than two spins, from orbitals that are filled differently in different orders, or from longer couplings than could be fitted.", "They are fitted to E = −Σ J e·e over pairs of unit vectors, so a positive J favours parallel spins. There are 7 couplings, out to 6.7 Å, which take in those of longer bonds. Of the couplings, 6 are too small to tell from none, and taken as none. The model lacks a coupling between spins two steps apart along a row of neighbours, at 7.6 Å. The fit misses the energies by 81 meV per spin, where those energies span 460 meV per spin. The spins are Yb 2.0 μB, by the orders' net moments. Spin–orbit coupling is left out, and the functional describes the f moments of Yb badly, so what follows may be far from the truth.", "The chief couplings in meV, each with the first atom's number of such neighbours: Yb–Yb +190.6 (2 at 5.05 Å).", "All of one atom's couplings add up to: Yb +381 meV.", "In the model this order is stable against every small turn, so no spiral, canting or other order lies lower.", "In a classical Monte Carlo (UppASD) it orders at 30 K, against 1470 K in mean field. Its couplings of over a twentieth of the strongest join the spins only into chains. The Monte Carlo's figure then rests on what little holds the order together, and on the shape of the sample that was simulated, so it isn't given as a value. Whether and where the real crystal orders would also depend on quantum fluctuations and on the anisotropy, which is left out. The Curie–Weiss temperature is +1470 K for these classical spins.", "Magnons, by UppASD's linear spin-wave theory without anisotropy: their band is 763 meV wide, and a softer mode lies below the long waves, so no speed is given for them.", "The remaining notes are on the crystal's structure and ground state.", "The crystal's relaxation moved far from the starting structure.", "The crystal's strongest bonds, judged by their lengths, formed layers before its relaxation, and now form a three-dimensional network.", "The magnetic order is undecided, since the states that were compared may fill their orbitals differently."]}, "run_times": {"this_property": ["r²SCAN+rVV10 single point, 2 runs (10 atoms, 150 k-points, spin-polarised): 18 to 19 s each on 4 vCPUs (Intel Xeon).", "r²SCAN+rVV10 single point, 24 runs (spin-polarised): from 7 s (10 atoms, 160 k-points) to 25 s (20 atoms, 108 k-points) on 16 vCPUs, summing to 5.5 min.", "UppASD, classical Heisenberg Monte Carlo temperature scan with the model's ground state and spin waves (2 spins and 2 couplings per cell, supercells of some thousands of spins): 28 s on 16 vCPUs (AMD EPYC).", "Together these used 98 vCPU-minutes."]}}